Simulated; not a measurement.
{"formula": "FePt", "space_group": "I4_1/amd", "property": "optical response and colour of a metal", "method": {"name": "r²SCAN", "program": "dft", "known_error": "In our tests on 21 metals, its reflectance near 633 nm missed the measured one by 4 percentage points in the median, but by 19 to 28 in copper, TiN and AuAl₂, and in an earlier test by 38 in VN."}, "notes": ["The spectrum is that of independent particles, without local fields or spin–orbit coupling. The free electrons' damping isn't calculated, but taken as 0.1 eV. The transitions between bands are smeared by 0.1 eV, and their lifetimes, which would smooth peaks and dips, are left out.", "A reflectance is a flat surface's at normal incidence, and the colour is that of its mirror reflection in daylight. They and ε are means over polarisations. The film is free-standing and has that mean ε, and the sunlight is AM1.5G. The sphere is far smaller than the wavelength, and a value for a range is a mean over photon energy. The dip is the lowest clear local minimum from 390 to 750 nm, and its place is only rough.", "These are the figures of the magnetic order that is given, and can change much with that order. The plasma energy and colour can be far off if the moments are false.", "The lowest plasmon is taken as the first energy at which ε₁ rises through zero with an ε₂ under 2, or under 5 if that zero is sharp.", "The remaining notes are on the crystal's structure and ground state.", "r²SCAN puts the magnetic metals Cr, Fe and Co too low in energy beside many of their compounds, so one that has been made can seem unstable, most of all where that element is among its competing phases.", "r²SCAN can give a metal moments that are too large, or that the real one lacks, and can choose the wrong order."], "caution": "The crystal's structure or ground state is in some doubt; see the notes after the results.", "structure": {"origin_choice": 2, "cell": {"a": 3.769, "c": 7.873}, "sites": [["Fe", "4a", 0, 0.75, 0.125], ["Pt", "4b", 0, 0.25, 0.375]], "relaxed_in": "r²SCAN", "starting_structure": "a calculated one from the Alexandria database"}, "values": {"unscreened_plasma_energy_of_free_electrons_eV": 5.83, "least_unscreened_plasma_energy_over_polarisations_eV": 5.72, "polarisation_of_plasmon_and_onset": "none, as they are those of the mean ε", "lowest_plasmon_eV": null, "interband_onset_eV": null, "reflectance_percent": {"450 nm": 60, "550 nm": 56, "633 nm": 57, "650 nm": 57}, "permittivity_at_633_nm": {"ε1": 0.24, "ε2": 23}, "dip_in_reflectance": {"wavelength_nm": 500, "reflectance_percent": 54}, "interband_ε2": {"0.5 eV": 45, "0.75 eV": 47, "1 eV": 41, "1.25 eV": 27, "1.5 eV": 25, "2 eV": 23, "3 eV": 19, "5 eV": 6.3}, "colour_CIELAB": {"L*": 80, "a*": 3, "b*": -3, "C*": 4}, "sunlight_absorbed_by_an_opaque_piece_percent": 37, "daylight_through_a_10_nm_film_percent": 20, "width_of_hyperbolic_range_eV": 0.0, "absorption_of_a_small_sphere_in_water_um2_per_um3": {"400 to 700 nm": 12, "700 to 1350 nm": 4.8}, "mean_interband_ε2_from_800_to_2500_nm": 37}, "ground_state": {"method": "r²SCAN", "program": "dft", "energy_above_hull_meV_per_atom": 63, "magnetic_order": "ferromagnetic"}, "notes_on_the_results": {"notes": ["The free electrons' plasma energy is 5.83 eV (5.7 across c and 6.0 along c). The mean ε₁ first rises through zero at 1.91 eV, but with an ε₂ of 22 that is too damped to count as a plasmon. The mean ε has no plasmon up to 24 eV.", "The mean ε₂ of the transitions between bands is already over 1 at 0.3 eV, the lowest energy that is looked at, so no onset is given.", "At 633 nm, by axis, ε is 3.5 + 24i across c and −6.3 + 20i along c. Depending on the polarisation, it reflects 55% across c and 60% along c, a contrast of 6 points by the unrounded values.", "The absorption of a small sphere of it in water has no strong, clear peak between 0.5 and 5 eV, but rises to 84 μm² per μm³ by 5 eV. The sphere's plasmon needs ε₁ near −3.5 and a small ε₂.", "From 1.39 eV to 2.55 eV, ε₁ is negative for one polarisation and positive for another, and that is the widest of several such stretches. But to count as hyperbolic it has to be larger in size than ε₂ in both, and no such range is 0.05 eV wide. Within that stretch it comes nearest at 1.92 eV, where ε is 3.5 + 24i across c and −6.7 + 19i along c.", "The remaining notes are on the crystal's structure and ground state.", "The crystal lies 63 meV per atom above another structure of this formula, a measured one (COD 1540807) in space group P4/mmm."]}, "run_times": {"this_property": ["r²SCAN single point with independent-particle optics (4 atoms, 3,888 k-points, 972-point k-mesh for the optics, 78 bands, k·p interpolation between the k-points, spin-polarised): 2.6 min on 4 vCPUs (AMD EPYC)."]}}